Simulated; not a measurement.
{"formula": "SrAlSiN3", "space_group": "P2_1", "property": "band gap", "method": {"name": "HSE06, without phonons or spin–orbit coupling, but for the values that name the coupling", "program": "dft"}, "notes": ["HSE06's band edges were sought on its k-mesh, at points where the ground state's bands lie at or near their edges, and where its own levels pointed to a narrower gap. So a place that symmetry doesn't fix is usually taken from those bands, and is only rough.", "Coordinates of k are in the reciprocal axes of the conventional cell."], "values": {"band_gap_eV": 4.61, "gap_type": "indirect", "valence_top_at": "Γ", "conduction_bottom_at": "near k = (0.31, 0, 0.32)", "least_direct_gap_eV": 4.75, "least_direct_gap_at": "near k = (0, 0.12, 0)", "band_gap_with_spin_orbit_eV": 4.6}, "structure": {"cell": {"a": 5.692, "b": 5.16, "c": 5.725, "beta": 119.35}, "sites": [["Sr", "2a", 0.1835, 0, 0.1891], ["Al", "2a", 0.4737, 0.982, 0.8266], ["Si", "2a", 0.1708, 0.4875, 0.5277], ["N", "2a", 0.1386, 0.1572, 0.6033], ["N", "2a", 0.2831, 0.5005, 0.2996], ["N", "2a", 0.3825, 0.6331, 0.8354]], "relaxed_in": "r²SCAN", "starting_structure": "a calculated one from the Materials Project"}, "ground_state": {"method": "r²SCAN", "program": "dft", "energy_above_hull_meV_per_atom": 6, "band_gap_eV": 3.88, "magnetic_order": "none"}, "notes_on_the_results": {"notes": ["The gap with spin–orbit coupling is HSE06's, less the 0.01 eV that the coupling takes from the gap in r²SCAN on this structure."], "on_the_method": {"known_error": "In our tests on crystals other than halides to which it gave 4 to 6 eV, HSE06 missed 14 measured band gaps by 0.4 eV on average, nearly always too narrow, and 28 edges of absorption by as much, either way."}}, "run_times": {"this_property": ["HSE06 single point with band energies (12 atoms, 36 k-points, bands at 6 k-points): 14 s on 16 vCPUs (AMD EPYC).", "r²SCAN+SOC single point with band energies (12 atoms, 64 k-points, with a search for the band edges over many further k-points): 27 s on 16 vCPUs (AMD EPYC).", "Together these used 11 vCPU-minutes.", "Of these, the runs added for a study of the band edges with spin–orbit coupling (methods run: r²SCAN+SOC) used 7.2 vCPU-minutes.", "A calculation may also rest on runs that weren't added for it."]}}